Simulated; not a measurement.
{"formula": "BaGeSe3", "space_group": "Cmce", "property": "Bader charges", "method": {"name": "r²SCAN+rVV10, with Bader's analysis of the density", "program": "our DFT code", "known_error": "In our tests on over 100 crystals, our DFT code's and VASP's mean charges of an element differed by 0.01 e in the median, and by about 0.3 e at most, in perchlorates, where our DFT code's match a calculation with all the electrons."}, "notes": ["Sites are numbered by element in the order of the structure's list, and are given only where an element's atoms differ by 0.05 e or more.", "A Bader charge is not an oxidation state: in a salt it's usually smaller, and in an alloy it also counts how the atoms share the space.", "Our own script averages the atoms' charges, and gives any maximum of the density on a bond between two like atoms of a non-metal or metalloid to those atoms.", "The remaining notes are on the crystal's structure and ground state.", "The gap in r²SCAN+rVV10 is typically 20 to 30% too narrow, by our tests."], "values": {"mean_charges_e": {"Ba": 1.48, "Ge": 1.02, "Se": -0.83}, "charges_of_unlike_sites_e": {"Se1": -0.7, "Se2": -0.9}, "mean_basin_volumes_Å3": {"Ba": 27.9, "Ge": 15.7, "Se": 33.6}}, "structure": {"cell": {"a": 14.535, "b": 12.533, "c": 6.343}, "sites": [["Ba", "8e", 0.25, 0.118, 0.25], ["Ge", "8f", 0, 0.0879, 0.6705], ["Se", "8f", 0, 0.1037, 0.2918], ["Se", "16g", 0.1475, 0.1366, 0.7753]], "relaxed_in": "r²SCAN+rVV10", "starting_structure": "a calculated one from the Alexandria database"}, "ground_state": {"method": "r²SCAN+rVV10", "program": "our DFT code", "energy_above_hull_meV_per_atom": 45, "magnetic_order": "none"}, "notes_on_the_results": {"notes": ["The remaining notes are on the crystal's structure and ground state.", "The crystal lies 45 meV per atom above another structure of this formula, one built by analogy with a form of BaGeS₃, in space group P2_1/c."]}, "run_times": {"this_property": ["Our DFT code, r²SCAN+rVV10 single point with Bader charges (20 atoms, 72 k-points): 21 s on 16 vCPUs (AMD EPYC)."]}}